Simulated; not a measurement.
{"formula": "Mn2Ni3As", "space_group": "R-3m", "property": "magnetocrystalline anisotropy and orbital moments", "method": {"name": "r²SCAN with spin–orbit coupling, in the projected form, by second variation, summed by tetrahedra", "program": "dft", "known_error": "On 20 ferromagnetic metals in our tests, given their measured structures and orders, it had the measured easy direction for 16 and the anisotropy constant within a factor of two for 10, but another order can reverse its sign. r²SCAN has no unique form for spins that can tilt. On 60 random magnets with small cells, in the DFT code but with smearing, older PAW data and coarser k-meshes, the spin–orbit part in its multicollinear form, which we trust less, differed from the projected form's by a median of 21%, and had the other sign for 6. In the projected form, second variation came within 10% of self-consistent runs for 56 of the 58 of those that had both."}, "notes": ["The anisotropy is for 0 K, and includes the dipolar energy. We haven't tested the orbital moments against measurements.", "The remaining notes are on the crystal's structure and ground state.", "r²SCAN can give a metal moments that are too large, or that the real one lacks, and can choose the wrong order.", "r²SCAN's large moments on Mn made several metals' volumes over 5% too large in our tests."], "caution": "The crystal's structure or ground state is in some doubt; see the notes after the results.", "structure": {"cell": {"a": 4.872, "c": 11.074}, "sites": [["Mn", "6c", 0, 0, 0.3762], ["Ni", "9d", 0.5, 0, 0.5], ["As", "3a", 0, 0, 0]], "relaxed_in": "r²SCAN", "starting_structure": "a calculated one from the Alexandria database"}, "values": {"anisotropy_constant_MJ_per_m3": -0.64, "anisotropy_energy_meV_per_magnetic_atom": -0.15, "easy_plane_at_right_angles_to": "c", "direction_is_clear_of_the_k_point_error": true, "field_that_turns_it_out_of_the_plane_T": 1.1, "spin_magnetisation_T": 1.42, "orbital_moments_μB": {"spins along c": {"Mn": 0.018, "Ni": 0.025, "As": 0.002}, "spins along a": {"Mn": 0.012, "Ni": 0.024, "As": 0.0}}}, "ground_state": {"method": "r²SCAN", "program": "dft", "energy_above_hull_meV_per_atom": 15, "magnetic_order": "ferromagnetic", "kind_of_order_is_decided_in_this_method": false}, "notes_on_the_results": {"notes": ["Spin–orbit coupling is added to the collinear state by second variation. In r²SCAN the spin moments within atomic spheres are Mn 3.99, Ni 0.51 μB. The magnetic atoms are taken to be those of Mn.", "The spins lie in the plane at right angles to c. Along c they cost 0.151 meV per magnetic atom more, so K = −0.64 MJ/m³, to within about 0.01 from the k-points and how they are summed.", "In meV per magnetic atom, the energy along a less that along c is made of −0.172 from spin–orbit coupling in second variation with smearing, −0.002 from removing the smearing and +0.024 from the dipolar fields between the atoms (without a sample's shape). Half the change in each element's spin–orbit energy is Mn −0.032, Ni −0.148, As +0.011. That splits what two elements cause together equally between them, and would add up to the first part if second order were exact.", "Orbital moments are means over a site's atoms, projected on orthogonalised (Löwdin) atomic orbitals, in second variation, and positive where parallel to the atom's spin.", "As a magnet it has no easy axis, and so no magnetic hardness.", "The dipolar part is summed over the spin density of the run without spin–orbit coupling. It leaves out each atom's field on itself, taking an atom to be all the points that lie nearest to it. With touching spheres as the atoms, it would be +0.023 meV per magnetic atom, in place of +0.024.", "In its projected form, r²SCAN sees the spin density only along the direction that is being tested, so a tilt of the spins away from that direction has no exchange field.", "The finest k-mesh has 4,096 points. The directions' energies are summed on it by tetrahedra, which have no smearing but converge more slowly with the k-mesh. The density, the spin and orbital moments and the elements' shares have a Gaussian smearing of 0.1 eV. The PAW data and the cutoff, of 528 eV, are the defaults of the DFT code.", "The remaining notes are on the crystal's structure and ground state.", "The magnetic order is undecided, since the lowest states are too close to rank with confidence."]}, "run_times": {"this_property": ["r²SCAN single point (6 atoms, 8×8×8 k-mesh, spin-polarised): 14 s on 4 vCPUs (Intel Xeon).", "NumPy and SciPy, dipolar sum over the spin density: 4 s on 4 vCPUs (Intel Xeon).", "r²SCAN single point with force-theorem magnetic anisotropy, continued from the converged state (6 atoms, 8×8×8 k-mesh, 16×16×16 k-mesh for the non-self-consistent bands, spin-polarised): 2.1 min on 4 vCPUs (Intel Xeon).", "Together these used 9.5 vCPU-minutes."]}}